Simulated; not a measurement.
{"formula": "La6Ge2N", "space_group": "P2_1/c", "property": "Bader charges", "method": {"name": "r²SCAN, with Bader's analysis of the density", "program": "our DFT code", "known_error": "In our tests on over 100 crystals, our DFT code's and VASP's mean charges of an element differed by 0.01 e in the median, and by about 0.3 e at most, in perchlorates, where our DFT code's match a calculation with all the electrons."}, "notes": ["Sites are numbered by element in the order of the structure's list, and are given only where an element's atoms differ by 0.05 e or more.", "A Bader charge is not an oxidation state: in a salt it's usually smaller, and in an alloy it also counts how the atoms share the space.", "Our own script averages the atoms' charges, and gives any maximum of the density on a bond between two like atoms of a non-metal or metalloid to those atoms.", "The remaining notes are on the crystal's structure and ground state.", "r²SCAN can give a metal moments that are too large, or that the real one lacks, and can choose the wrong order."], "caution": "Some of these results are doubtful; see the notes after them.", "structure": {"cell": {"a": 6.686, "b": 8.045, "c": 11.761, "beta": 122.1}, "sites": [["La", "4e", 0.1238, 0.0306, 0.2463], ["La", "4e", 0.1871, 0.7003, 0.0554], ["La", "4e", 0.3794, 0.157, 0.0505], ["Ge", "4e", 0.3214, 0.119, 0.7467], ["N", "2a", 0, 0, 0]], "relaxed_in": "r²SCAN", "starting_structure": "a calculated one from the Alexandria database"}, "values": {"mean_charges_e": null}, "ground_state": {"method": "r²SCAN", "program": "our DFT code", "energy_above_hull_meV_per_atom": 27, "magnetic_order": "ferromagnetic", "kind_of_order_is_decided_in_this_method": false}, "notes_on_the_results": {"notes": ["A run for this analysis departs from the ground state's: a moment differs by 2.13 μB. So one of the two isn't converged, or they are in different states. For that reason its figures, which follow, don't count as the crystal's values.", "Bader charges, in e, as each element's mean: La +0.97, Ge −2.00 and N −1.81.", "Where an element's atoms differ, their charges by site are: La1 +1.02, La2 +0.84 and La3 +1.04.", "The atoms' regions have mean volumes, in Å³, of: La 30.2, Ge 35.5 and N 15.6.", "The remaining notes are on the crystal's structure and ground state.", "The magnetic order is undecided, since a rougher run with opposed spins, which are slight within the atomic spheres, ended near or below parallel spins and wasn't followed up."]}, "run_times": {"this_property": ["Our DFT code, r²SCAN single point with Bader charges, 2 runs (18 atoms, 180 k-points, spin-polarised): 4.5 to 24 min each on 16 vCPUs (AMD EPYC)."]}}